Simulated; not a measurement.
{"material": "amorphous SiO₂/largely crystalline HfO₂ with an oxide layer of 50% Lu and 50% Nd", "family": "dipole layers between amorphous silica and largely crystalline hafnia", "design": {"dopant": "Lu", "codopant": "Nd", "share": 50}, "added_cations_1e14_per_cm2": {"Lu": 3.63, "Nd": 3.63}, "method": "Learned potentials made this structure. NEP89 quenched the two films, and PET-MAD relaxed them, and then, with every mass set to 25 u, melted the middle of the stack at 5000 K, held it at 3200 K for 4.5 ps, cooled it to 1400 K in 9 ps and then to 100 K, and relaxed it. r²SCAN in our DFT code at 500 eV (PAW, Γ point, dipole correction) then relaxed it for up to 12 steps, towards 0.12 eV/Å. Atoms tagged 0 stayed where the potentials put them, and those tagged 2 moved as one body. The undoped stacks' and crystalline oxides' values were calculated beforehand in our DFT code, with the same PAW files. A threshold shift is the vacuum step of a blank, which is the same stack with a layer of HfO₂, less this stack's. The learned potential is poor for open 4f shells, so it melted La in place of Nd, and only the DFT relaxation tells the two apart. There Nd is trivalent, with its 4f electrons held in the core, so their levels are left out of the gap.", "check_against_measurements": "This method missed its check: for six elements, differences between mean shifts were 0.32 V off, where 0.25 was allowed and predicting no change gives 0.44. That supports a large change's direction, and not its size. The other quantities are unchecked. No measured shift was compared for Lu. No measured shift was compared for Nd.", "limits": "There is no silicon channel, gate metal or fixed charge, and the layer was put at the interface by hand. The potentials have no explicit long-range electrostatics. PET-MAD's energies favour large dipoles more than r²SCAN's do, so it probably exaggerates differences between layers. The slab's free faces can set its gap. The melt's height is fixed by an assumed volume for each oxide, which the added thickness mostly repeats.", "note": "This is one small glass. Its step scatters from glass to glass by 0.6 to 1.2 V, depending on the layer, so only the mean of many is a prediction. A state's shares are as our DFT code divides it among the atoms, and another division would give other shares.", "caution": "Some of these results are doubtful; see the notes after them.", "zero_of_the_shifts": "The blank only adds HfO₂ to HfO₂, which should shift nothing, yet its vacuum step lies 0.26 ± 0.05 V from that of the stack with no layer, for an unknown cause. So the zero of these shifts is unsure by about that much, and those from the blank were mostly more negative than the measured ones.", "threshold_shift_of_all_cells_V": {"mean": -0.295, "standard_error": 0.064, "cells": 128, "mean_from_the_stack_with_no_layer": -0.03}, "r2SCAN": {"vacuum_step_hafnia_less_silica_eV": -1.414, "slab_gap_eV": 4.075, "highest_filled_state_shares": {"O": 0.91, "Si": 0.01, "Hf": 0.02, "Lu": 0.05, "Nd": 0.0}, "lowest_empty_state_shares": {"O": 0.39, "Si": 0.0, "Hf": 0.61, "Lu": 0.0, "Nd": 0.0}, "threshold_shift_V": -0.51, "largest_force_left_eV_per_angstrom": 0.081, "dopants": {"Lu": {"effective_coordination_number": 5.58, "oxygen_bond_angstrom": 2.226, "share_of_its_oxygens_on_Si": 0.43, "share_of_its_oxygens_on_Hf": 0.57}, "Nd": {"effective_coordination_number": 5.3, "oxygen_bond_angstrom": 2.366, "share_of_its_oxygens_on_Si": 0.29, "share_of_its_oxygens_on_Hf": 0.59}}, "Si_O_Si_bridges": 43, "oxygens_on_one_Si": 10, "O_O_bonds": 0}, "structure_from_the_learned_potentials": {"cell_angstrom": [10.5, 10.5, 29.0], "elements": "O O O O O Si O Si O O O O Si O Si O Si O Si O O O O Si O Si Si Si O Si O O O Si O Si Si O Si Si O O Si O O Si O Si O O O O O O O Si Si O O O O Si O O O O O O Si O O Si O O O O Hf O Hf Hf Hf Hf O O O O O O O Hf O O O O O O Hf O Hf Hf O O O O O O Hf O O O O Hf O Hf O O O Hf O Hf O O O O Hf O O O O O Hf Hf Hf O O Hf Hf O O Hf O Hf Hf Hf O O O O O O Lu Nd Nd O O Nd O Lu O O Lu O Nd Lu", "tags": "11101000101010011001111111101001000111111101001000110011101000000100001011211122222121222121112122121111212211212121222222112212221211111211211211111111111111111111", "positions_angstrom": [[4.484, 1.686, 10.376], [2.54, 7.93, 10.085], [6.453, 5.493, 12.002], [7.817, 4.798, 8.061], [0.491, 4.259, 12.044], [1.522, 1.25, 6.31], [5.402, 3.393, 7.804], [4.64, 0.647, 6.442], [8.236, 9.754, 14.983], [2.52, 8.545, 5.49], [0.33, 6.979, 11.742], [1.077, 5.396, 6.791], [4.473, 0.351, 9.498], [9.558, 6.74, 8.022], [8.636, 4.002, 6.905], [9.66, 1.006, 9.625], [3.147, 6.61, 10.808], [3.071, 0.876, 6.196], [10.462, 2.067, 8.664], [4.728, 6.633, 10.301], [3.128, 6.477, 12.388], [7.428, 6.613, 9.833], [5.918, 10.489, 13.029], [0.484, 5.558, 11.006], [0.524, 1.502, 11.908], [0.014, 8.343, 12.557], [5.365, 9.402, 11.945], [1.106, 8.886, 6.208], [2.476, 6.438, 15.993], [4.436, 5.568, 5.809], [0.708, 10.421, 5.748], [0.78, 2.977, 9.77], [4.964, 9.688, 5.808], [10.241, 6.297, 6.603], [1.336, 2.779, 5.705], [8.643, 8.145, 14.922], [5.886, 4.514, 13.143], [10.166, 9.544, 11.508], [4.141, 3.071, 11.059], [9.776, 0.614, 11.245], [4.188, 4.207, 9.904], [9.689, 5.264, 10.069], [2.011, 4.146, 6.337], [9.247, 7.879, 13.464], [1.316, 8.785, 7.834], [4.153, 4.334, 8.289], [2.684, 2.908, 11.744], [5.995, 3.208, 6.28], [0.04, 7.7, 5.825], [4.352, 5.691, 7.43], [1.953, 5.551, 10.277], [7.406, 5.945, 18.161], [7.597, 3.036, 6.174], [9.241, 5.176, 5.936], [2.978, 10.277, 9.29], [1.11, 2.902, 11.347], [6.231, 6.713, 10.954], [9.753, 3.099, 7.646], [6.288, 8.052, 11.881], [5.626, 4.54, 5.415], [3.855, 8.33, 7.729], [4.02, 8.399, 6.1], [4.667, 7.1, 5.363], [5.421, 1.825, 5.676], [1.115, 1.322, 7.856], [5.384, 9.844, 10.363], [2.792, 3.655, 7.69], [5.012, 0.698, 8.026], [2.661, 8.774, 8.752], [3.067, 4.83, 5.295], [5.158, 3.279, 12.316], [8.626, 5.834, 8.991], [0.285, 2.93, 17.903], [7.452, 0.584, 18.006], [2.197, 2.058, 23.703], [0.772, 7.942, 18.478], [4.149, 9.754, 19.587], [9.162, 0.379, 20.01], [7.447, 8.456, 23.276], [2.195, 5.87, 22.181], [0.446, 8.457, 23.279], [0.447, 3.205, 23.278], [7.447, 6.983, 21.888], [7.696, 3.19, 17.722], [0.446, 9.707, 21.694], [0.098, 0.177, 17.869], [0.447, 1.734, 21.889], [5.698, 7.311, 23.702], [0.447, 4.457, 21.696], [5.542, 6.972, 18.48], [9.194, 9.75, 23.65], [3.834, 5.298, 18.106], [2.297, 3.058, 19.578], [8.943, 8.38, 19.237], [9.196, 2.058, 23.702], [0.569, 5.44, 17.901], [3.947, 8.456, 23.28], [7.446, 1.733, 21.888], [5.922, 1.883, 17.494], [5.696, 5.869, 22.18], [5.752, 0.402, 20.129], [5.62, 3.098, 19.279], [2.149, 5.669, 20.018], [9.114, 5.483, 16.272], [2.196, 7.309, 23.705], [5.697, 8.365, 20.026], [5.696, 0.62, 22.178], [9.196, 7.309, 23.704], [9.305, 5.614, 19.873], [9.682, 8.108, 16.215], [3.944, 4.455, 21.697], [0.211, 9.539, 19.557], [7.446, 9.706, 21.693], [2.254, 6.677, 18.044], [3.944, 9.706, 21.695], [5.68, 5.565, 20.059], [2.194, 9.751, 23.653], [2.196, 0.62, 22.179], [0.447, 6.984, 21.89], [9.196, 0.621, 22.177], [5.696, 2.06, 23.703], [5.696, 4.501, 23.655], [9.151, 3.084, 19.824], [3.671, 8.069, 18.476], [7.446, 3.205, 23.279], [3.947, 1.733, 21.89], [1.802, 0.602, 15.534], [3.946, 6.982, 21.892], [7.444, 4.456, 21.696], [2.193, 4.5, 23.656], [7.478, 4.326, 19.49], [9.197, 5.87, 22.18], [7.303, 9.601, 19.495], [9.424, 1.742, 15.912], [6.549, 8.633, 17.767], [3.934, 4.89, 15.991], [3.962, 4.129, 19.714], [9.196, 4.499, 23.652], [2.161, 10.422, 19.857], [9.123, 1.752, 18.235], [5.697, 9.751, 23.652], [0.475, 4.197, 19.572], [9.428, 6.76, 17.932], [3.946, 3.205, 23.28], [7.095, 3.935, 14.068], [5.306, 6.475, 16.515], [4.832, 5.169, 14.196], [4.098, 9.072, 15.181], [3.846, 9.203, 12.515], [5.792, 0.882, 15.687], [7.028, 5.244, 15.935], [2.22, 1.523, 17.628], [3.68, 0.491, 14.127], [4.323, 0.655, 18.048], [2.481, 3.497, 16.098], [0.2, 3.958, 15.826], [7.286, 7.325, 15.119], [6.089, 9.109, 15.787], [1.137, 8.789, 13.651], [5.387, 3.57, 16.477], [10.377, 10.31, 15.757], [8.482, 1.036, 12.054], [7.525, 1.45, 14.006], [2.937, 7.705, 14.03]]}, "structure_after_r2SCAN": {"cell_angstrom": [10.5, 10.5, 29.0], "elements": "O O O O O Si O Si O O O O Si O Si O Si O Si O O O O Si O Si Si Si O Si O O O Si O Si Si O Si Si O O Si O O Si O Si O O O O O O O Si Si O O O O Si O O O O O O Si O O Si O O O O Hf O Hf Hf Hf Hf O O O O O O O Hf O O O O O O Hf O Hf Hf O O O O O O Hf O O O O Hf O Hf O O O Hf O Hf O O O O Hf O O O O O Hf Hf Hf O O Hf Hf O O Hf O Hf Hf Hf O O O O O O Lu Nd Nd O O Nd O Lu O O Lu O Nd Lu", "tags": "11101000101010011001111111101001000111111101001000110011101000000100001011211122222121222121112122121111212211212121222222112212221211111211211211111111111111111111", "positions_angstrom": [[4.472, 1.553, 10.449], [2.478, 7.869, 10.033], [6.45, 5.255, 11.589], [7.817, 4.798, 8.061], [0.467, 4.222, 12.066], [1.522, 1.25, 6.31], [5.402, 3.393, 7.804], [4.64, 0.647, 6.442], [8.194, 9.895, 14.585], [2.52, 8.545, 5.49], [0.381, 6.965, 11.709], [1.077, 5.396, 6.791], [4.505, 0.282, 9.479], [9.558, 6.74, 8.022], [8.636, 4.002, 6.905], [9.561, 1.026, 9.49], [3.116, 6.566, 10.747], [3.071, 0.876, 6.196], [10.462, 2.067, 8.664], [4.652, 6.528, 10.12], [3.143, 6.514, 12.328], [7.416, 6.693, 9.72], [5.91, 10.245, 12.989], [0.474, 5.52, 10.997], [0.322, 1.46, 11.847], [-0.167, 8.388, 12.276], [5.306, 9.304, 11.816], [1.106, 8.886, 6.208], [2.319, 6.668, 15.496], [4.436, 5.568, 5.809], [0.708, 10.421, 5.748], [0.762, 2.963, 9.781], [4.964, 9.688, 5.808], [10.241, 6.297, 6.603], [1.336, 2.779, 5.705], [8.533, 8.285, 14.531], [5.958, 4.431, 12.874], [10.052, 9.502, 11.136], [4.07, 2.959, 11.035], [9.612, 0.575, 11.067], [4.129, 4.09, 9.9], [9.649, 5.249, 10.101], [2.011, 4.146, 6.337], [9.004, 7.908, 13.038], [1.316, 8.785, 7.834], [4.153, 4.334, 8.289], [2.614, 2.753, 11.752], [5.995, 3.208, 6.28], [0.04, 7.7, 5.825], [4.352, 5.691, 7.43], [1.935, 5.471, 10.274], [7.235, 6.181, 17.639], [7.597, 3.036, 6.174], [9.241, 5.176, 5.936], [2.991, 10.253, 9.309], [1.026, 2.828, 11.359], [6.161, 6.625, 10.77], [9.753, 3.099, 7.646], [6.083, 7.864, 11.813], [5.626, 4.54, 5.415], [3.855, 8.33, 7.729], [4.02, 8.399, 6.1], [4.667, 7.1, 5.363], [5.421, 1.825, 5.676], [1.115, 1.322, 7.856], [5.478, 9.755, 10.245], [2.792, 3.655, 7.69], [5.012, 0.698, 8.026], [2.661, 8.774, 8.752], [3.067, 4.83, 5.295], [5.086, 3.138, 12.304], [8.626, 5.834, 8.991], [0.101, 3.158, 17.327], [7.312, 0.824, 17.431], [2.036, 2.302, 23.116], [0.624, 8.16, 17.988], [3.968, 10.008, 19.006], [9.012, 0.633, 19.425], [7.286, 8.699, 22.689], [2.034, 6.113, 21.594], [0.286, 8.7, 22.692], [0.286, 3.449, 22.692], [7.286, 7.226, 21.301], [7.529, 3.422, 17.163], [0.285, 9.951, 21.107], [-0.01, 0.42, 17.283], [0.286, 1.978, 21.302], [5.537, 7.554, 23.116], [0.286, 4.701, 21.109], [5.368, 7.236, 17.946], [9.034, 9.993, 23.063], [3.679, 5.542, 17.557], [2.147, 3.306, 18.974], [8.786, 8.632, 18.662], [9.035, 2.302, 23.115], [0.434, 5.656, 17.358], [3.786, 8.699, 22.693], [7.285, 1.977, 21.301], [5.726, 2.078, 17.055], [5.535, 6.113, 21.594], [5.597, 0.661, 19.519], [5.508, 3.328, 18.823], [2.001, 5.897, 19.462], [8.979, 5.657, 15.769], [2.035, 7.553, 23.118], [5.544, 8.617, 19.488], [5.535, 0.864, 21.591], [9.036, 7.552, 23.117], [9.157, 5.845, 19.322], [9.644, 8.248, 15.738], [3.784, 4.699, 21.11], [0.057, 9.787, 18.975], [7.285, 9.95, 21.106], [2.089, 6.9, 17.538], [3.784, 9.949, 21.108], [5.498, 5.807, 19.495], [2.033, 9.994, 23.066], [2.035, 0.864, 21.592], [0.286, 7.227, 21.302], [9.036, 0.864, 21.59], [5.536, 2.303, 23.116], [5.535, 4.745, 23.068], [8.995, 3.314, 19.265], [3.493, 8.3, 17.976], [7.286, 3.449, 22.692], [3.786, 1.977, 21.303], [1.747, 0.892, 14.984], [3.785, 7.226, 21.305], [7.283, 4.7, 21.108], [2.033, 4.744, 23.069], [7.317, 4.549, 18.939], [9.036, 6.113, 21.593], [7.146, 9.833, 18.913], [9.337, 1.94, 15.255], [6.35, 8.91, 17.226], [3.767, 5.114, 15.478], [3.824, 4.354, 19.142], [9.035, 4.742, 23.065], [1.992, 10.693, 19.286], [8.969, 1.979, 17.687], [5.536, 9.995, 23.065], [0.325, 4.419, 18.998], [9.295, 6.955, 17.409], [3.786, 3.448, 22.693], [7.202, 3.909, 13.763], [5.114, 6.766, 15.982], [5.03, 5.263, 13.878], [3.825, 9.312, 14.894], [3.723, 9.34, 12.213], [5.598, 1.113, 15.212], [6.873, 5.392, 15.524], [2.003, 1.796, 17.076], [3.68, 0.748, 13.77], [4.075, 0.95, 17.516], [2.286, 3.758, 15.534], [-0.01, 4.098, 15.223], [7.188, 7.473, 14.77], [5.877, 9.193, 15.195], [0.815, 9.018, 13.411], [5.132, 3.772, 16.116], [10.369, 10.477, 15.153], [8.271, 0.935, 11.792], [7.457, 1.508, 13.767], [2.686, 7.998, 13.741]]}, "notes_on_the_results": {"known_limit": "Where our DFT code holds a lanthanide's 4f shell in the core, it uses pslibrary's PAW files with an added f projector. That projector was set by agreement with VASP, so a repeat in VASP isn't wholly independent. "}, "run_times": ["melt and quench of 2 cells with the learned potential PET-MAD, 64 runs (164 atoms): 2,451 to 6,297 s each on 4 vCPUs (AMD EPYC, Intel Xeon).", "r²SCAN relaxation in our DFT code, 128 runs (164 atoms): 128 to 1,250 s each on 16 vCPUs (AMD EPYC, Intel Xeon).", "HSE06 single point in our DFT code, 4 runs (164 atoms): 422 to 1,020 s each on 16 vCPUs (AMD EPYC, Intel Xeon)."]}